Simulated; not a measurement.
{"formula": "La2Au6Ge3", "space_group": "P-62m", "property": "electric field gradients and quadrupole couplings", "method": {"name": "r²SCAN", "program": "our DFT code", "known_error": "These runs use's own PAW data, which differ from the ground state's."}, "notes": ["The gradients are for atoms at rest. Vzz is the tensor's principal value of largest size. A coupling is the size of eQVzz/h, for the isotope's tabulated quadrupole moment Q (Stone, IAEA, INDC(NDS)-0833, 2021). A site's number counts its element's sites in the structure's order.", "Spin–orbit coupling is left out, which can move the gradients at and beside Au. In our tests it moved some heavy elements' by next to nothing, and Bi's in Bi₂Se₃ by over half."], "caution": "Some of these results are doubtful; see the notes after them.", "structure": {"cell": {"a": 7.796, "c": 4.483}, "sites": [["La", "2c", "1/3", "2/3", 0], ["Au", "3f", 0.2078, 0, 0], ["Au", "3g", 0.6767, 0, 0.5], ["Ge", "3g", 0.3527, 0, 0.5]], "relaxed_in": "r²SCAN", "starting_structure": "a calculated one from the Alexandria database"}, "values": {"sites": {"La": {"Vzz_1e21_V_per_m2": 3.71, "asymmetry": 0.0, "isotope": "139La", "quadrupole_coupling_size_MHz": 18.5, "highest_NQR_line_MHz": 3.96}, "Au1": {"Vzz_1e21_V_per_m2": 15.8, "asymmetry": 0.33, "Vzz_axis": "at right angles to c", "isotope": "197Au", "quadrupole_coupling_size_MHz": 209, "highest_NQR_line_MHz": 106}, "Au2": {"Vzz_1e21_V_per_m2": 19.7, "asymmetry": 0.31, "Vzz_axis": "along c", "isotope": "197Au", "quadrupole_coupling_size_MHz": 260, "highest_NQR_line_MHz": 132}, "Ge": {"Vzz_1e21_V_per_m2": -1.39, "asymmetry": 0.77, "isotope": "73Ge", "quadrupole_coupling_size_MHz": 6.61, "highest_NQR_line_MHz": 1.05}}}, "ground_state": {"method": "r²SCAN", "program": "our DFT code", "energy_above_hull_meV_per_atom": 18, "magnetic_order": "none"}, "repeats": [{"of": "a calculation of field gradients", "report": ["Electric field gradients at Au, by VASP in r²SCAN, for the crystal at rest. Vzz is the tensor's principal value of largest size, in 10²¹ V/m², and η its asymmetry. C_Q is the size of eQVzz/h, for ¹⁹⁷Au, which has spin 3/2 and Q = +547 mb. Every atom is held where it was in our DFT code's calculation of the field gradients.", "Au1: Vzz = +19.1 at right angles to c and η = 0.14, so ¹⁹⁷Au has C_Q = 253 MHz and its NQR line at 127 MHz.", "Au2: Vzz = +23.3 along c and η = 0.33, so ¹⁹⁷Au has C_Q = 309 MHz and its NQR line at 157 MHz.", "Of these sites Au2 counts, since its gradient is the largest.", "Vzz at other sites: La +3.41, Ge −1.33 (with η = 0.90, so of unsure sign).", "Spin–orbit coupling is left out, which can move the gradients at and beside Au.", "The number of sites follows from the structure, which the repeat holds, so it isn't checked.", "In our repeats of about 150 crystals, VASP's gradients of over 10²¹ V/m² at Os to Hg differed in size from those of our DFT code by a median 19%, and were the larger four times in five."]}], "notes_on_the_results": {"notes": ["By Löwdin's projections in our DFT code, Au1's d orbitals hold 9.62 electrons, and dxy + dx²−y² − (dxz + dyz)/2 − dz² is −0.06, with z along the axis of Vzz; Au2's d orbitals hold 9.61 electrons, and dxy + dx²−y² − (dxz + dyz)/2 − dz² is −0.07, with z along the axis of Vzz. These counts move charge from anions to cations, so they compare only between sites with like neighbours, and to about 0.03 electron. A positive imbalance makes Vzz more positive, but uneven p orbitals, which aren't counted, often outweigh it.", "The gradient at Au1 and Au2 is less sure than the known error says. Those of linear gold(I) were 11 to 38% too small, and those of square-planar gold(III) up to 1.9 mm/s off, most of all where the measured one is near zero.", "At La and Ge, a coarser mesh of k-points may change the gradient by up to a quarter, or by 0.04 × 10²¹ V/m² where it is small."]}, "run_times": {"this_property": ["Our DFT code, r²SCAN single point with electric field gradients (11 atoms, 896 k-points): 97 s on 4 vCPUs (Intel Xeon).", "Our DFT code, r²SCAN single point with electric field gradients on a coarser k-mesh as a check (11 atoms, 539 k-points): 31 s on 4 vCPUs (Intel Xeon).", "Our DFT code, r²SCAN single point (11 atoms, 539 k-points): 49 s on 4 vCPUs (AMD EPYC).", "Together these used 12 vCPU-minutes."]}}